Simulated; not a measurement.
{"formula": "RbAgUS3", "space_group": "Cmcm", "property": "core-level shift in X-ray photoemission", "of": {"line": "Ag 3d", "reference": "silver, in space group 225"}, "method": {"name": "r²SCAN without spin–orbit coupling, with a core electron taken out of one atom in a supercell of 36 atoms, and the valence electrons relaxed (ΔSCF). Our own script subtracts the reference crystal's result", "program": "VASP 6.6.1", "known_error": "Our only tests on magnets were ten lines of Fe, Co, Ni, NiO, Co₃Sn₂S₂, CuBi₂O₄ and VN (to which r²SCAN gives moments), of which divalent Cu's lay 1.5 eV below the measured one, and the others from 0.7 below to 0.4 above, while in ionic oxides without moments most lines were about 1 eV too high."}, "notes": ["Counted from the valence band's top, as the known error's measurements of such crystals are too, a shift tells as much of that top as of the atom's charge. Counted from the Fermi level, as most spectra are, the line would lie higher by up to that top's real distance from the conduction band. The top is r²SCAN's, whose error differs between kinds of state, so a small shift between two crystals with unlike tops may be the functional's.", "The f states of U are treated as ordinary bands, without spin–orbit coupling or a correction for their correlation. If they lie at the valence band's top, the energy, which is counted from there, is less sure than usual.", "A positive shift is a higher binding energy than the reference's. The initial-state part is from the level's depth in the ground state, and the screening part is positive where the hole is screened less well than in the reference. Satellites, vibrations and surfaces are left out.", "The level's depth is from the crystal's own cell, and the screening part from two runs of the supercell with the same settings, with the hole and without. There the hole's atom is a species of its own, and the others may have softer PAW files.", "The reference was calculated at its measured structure.", "The remaining notes are on the crystal's structure and ground state.", "A partly filled 5f shell has several states in r²SCAN, and a calculation can end in one that is up to 0.1 eV per atom above the lowest, with another gap and another ranking of the magnetic orders.", "The ground state's moments on uranium are the spins alone, without the orbital moments that spin–orbit coupling brings. The real moments on uranium, and their order, may be quite different, or they may vanish.", "r²SCAN puts the filled 5f levels of uranium too high and the empty ones too low, so the real gap may be much wider than r²SCAN's.", "r²SCAN+rVV10 can choose the wrong magnetic order, or give one to a crystal that really has none."], "caution": "Some of these results are doubtful; see the notes after them.", "values": {"binding_energy_shift_eV": null, "counted_from": "the valence band's top", "reference_counted_from": "the Fermi level"}, "structure": {"cell": {"a": 4.108, "b": 14.315, "c": 10.503}, "sites": [["Rb", "4c", 0, 0.2587, 0.25], ["Ag", "4c", 0, 0.5461, 0.25], ["U", "4a", 0, 0, 0], ["S", "4c", 0, 0.9408, 0.25], ["S", "8f", 0, 0.376, 0.5401]], "relaxed_in": "r²SCAN+rVV10", "starting_structure": "a measured one from the Crystallography Open Database"}, "ground_state": {"method": "r²SCAN+rVV10", "program": "our DFT code", "energy_above_hull_meV_per_atom": 0, "magnetic_order": "antiferromagnetic"}, "notes_on_the_results": {"notes": ["Without any hole, VASP's electrons ended with other moments, and so not in the crystal's own state. These numbers are that other state's, and aren't counted as this crystal's values.", "These are the figures that aren't counted. Ag: 368.38 eV, which is 0.08 higher than in silver: −0.16 from the level's depth in the ground state, and +0.24 from the screening of the hole.", "The spins were started in the crystal's antiferromagnetic order. The reference, silver, is calculated with no moments allowed, so any shift includes what the moments themselves do.", "The permittivity couldn't be calculated, so the supercell is left charged, with no correction for that. The energies may be too low by 0.1 to 0.3 eV.", "The remaining notes are on the crystal's structure and ground state.", "In its magnetic order, a distortion shifts atoms by up to 0.01 Å, which is averaged out in the structure that is given."]}, "run_times": {"this_property": ["Our DFT code, PBEsol+U DFPT permittivity and Born charges with their ground state, with its SCF unconverged, 2 runs (12 atoms, 108 k-points, spin-polarised): 81 s to 2.5 min each on 16 vCPUs (AMD EPYC).", "Its runs, timed or not, include those on its reference."]}}